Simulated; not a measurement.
{"formula": "CaPd(BO3)2", "space_group": "R-3", "property": "Seebeck coefficient against doping and temperature", "of": {"carriers": "holes"}, "method": {"name": "Boltzmann equation at a constant relaxation time, on HSE06's bands with spin–orbit coupling, as our own script fitted them to its levels and r²SCAN's", "program": "The DFT code and BoltzTraP2 26.3.1", "known_error": "In our only tests with gaps over 1 eV in r²SCAN, on three oxides and TiCoSb, whose gaps reach 2.2 eV, it fell short of all 14 measured coefficients, typically by a third."}, "notes": ["BoltzTraP2 interpolated the bands from 344 k-points that symmetry leaves distinct, and misses further points near the edges by about 1 meV.", "Each mass is that of one parabolic band with as many holes and the same conductivity or Seebeck coefficient.", "The values without an axis are for grains of all orientations side by side.", "While one sign of carrier conducts, the coefficient depends on how the relaxation time changes with energy, and not on its length. The second set of values has scattering in proportion to the density of states, which in doped crystals missed measurements by more, nearly always falling short, and sometimes had the wrong sign.", "Doping only moves the Fermi level in the static crystal's bands, which is crude at 10²¹ per cm³. Phonon drag and polarons are left out, and whether the crystal can be so doped or so heated isn't calculated.", "The remaining notes are on the crystal's structure and ground state.", "In our tests on compounds of Rh, Ir, Pd, Pt or Au with oxygen or a halogen, the gap in r²SCAN was typically 30 to 50% narrower than HSE06's, which may itself be too wide."], "caution": "Some of these results are doubtful; see the notes after them.", "structure": {"cell": {"a": 4.777, "c": 16.016}, "sites": [["Ca", "3a", 0, 0, 0], ["Pd", "3b", 0, 0, 0.5], ["B", "6c", 0, 0, 0.2341], ["O", "18f", 0.0274, 0.2999, 0.2393]], "relaxed_in": "r²SCAN", "starting_structure": "a calculated one from the Open Quantum Materials Database"}, "values": {"net_doping_per_cm3": [1e+18, 1e+19, 1e+20, 1e+21], "seebeck_coefficient_microvolt_per_K": {"300 K": [763, 565, 367, 174], "600 K": [830, 632, 434, 237], "900 K": [867, 669, 471, 273]}, "seebeck_coefficient_with_scattering_by_density_of_states_microvolt_per_K": {"300 K": [721, 523, 326, 142], "600 K": [802, 603, 406, 212], "900 K": [844, 646, 448, 251]}, "seebeck_coefficient_by_axis_microvolt_per_K": {"a": {"300 K": [766, 568, 370, 178], "600 K": [835, 637, 439, 242], "900 K": [874, 676, 477, 280]}, "c": {"300 K": [756, 558, 360, 167], "600 K": [819, 620, 422, 225], "900 K": [851, 652, 454, 255]}}, "conductivity_over_relaxation_time_1e18_per_ohm_m_s": {"300 K": [0.013, 0.13, 1.3, 12], "600 K": [0.01, 0.1, 1.0, 9.9], "900 K": [0.0087, 0.087, 0.87, 8.4]}, "conductivity_over_relaxation_time_by_axis_1e18_per_ohm_m_s": {"a": {"300 K": [0.013, 0.13, 1.3, 12], "600 K": [0.011, 0.11, 1.1, 10], "900 K": [0.0093, 0.093, 0.93, 9.0]}, "c": {"300 K": [0.013, 0.13, 1.2, 12], "600 K": [0.0095, 0.095, 0.95, 9.0], "900 K": [0.0075, 0.075, 0.75, 7.2]}}, "fermi_level_below_the_valence_band_top_eV": {"300 K": [-0.17, -0.11, -0.05, 0.02], "600 K": [-0.39, -0.27, -0.15, -0.03], "900 K": [-0.63, -0.45, -0.27, -0.09]}, "conductivity_mass_in_electron_masses": {"300 K": [2.2, 2.2, 2.2, 2.3], "600 K": [2.7, 2.7, 2.7, 2.8], "900 K": [3.2, 3.2, 3.2, 3.3]}, "seebeck_mass_in_electron_masses": {"300 K": [8.1, 8.1, 8.0, 7.7], "600 K": [6.8, 6.8, 6.8, 6.6], "900 K": [6.0, 6.0, 6.0, 5.9]}, "highest_power_factor_over_relaxation_time_1e10_W_per_m_K2_s": {"300 K": 37, "600 K": 56, "900 K": 63}, "doping_at_that_power_factor_per_cm3": {"300 K": 1e+21, "600 K": 1e+21, "900 K": 1e+21}, "seebeck_coefficient_at_that_power_factor_microvolt_per_K": {"300 K": 174, "600 K": 237, "900 K": 273}, "gap_of_these_bands_eV": 3.43}, "ground_state": {"method": "r²SCAN", "program": "dft", "energy_above_hull_meV_per_atom": 20, "magnetic_order": "none"}, "notes_on_the_results": {"notes": ["The bands are r²SCAN's, corrected by a fit to HSE06's own levels at 50 k-points. Near the edges the fit misses a point that is left out of it by about 5 meV, on average.", "The bands have a gap of 3.43 eV, against a gap of 2.15 eV in r²SCAN with spin–orbit coupling.", "Within 0.3 eV of their top, the valence bands have maxima at a point near k = (0.49, −0.2, 0.75) (6 valleys) and at a point near k = (0.59, −0.31, 1.34) (6 valleys, 0.13 eV lower). Here k is in the reciprocal axes of the conventional cell. Valleys with a barrier of under 15 meV between them count as one.", "The highest power factor is sought among the dopings of 10¹⁷ to 10²¹ per cm³ that give the coefficient the carriers' own sign, and leave the Fermi level within 0.5 eV of the gap. At 300, 600 and 900 K it is still rising at one of those limits."]}, "run_times": {"this_property": ["r²SCAN+SOC single point with band energies, 6 runs (10 atoms, 98 k-points): from 5 s (bands at 14 k-points) to 17 s (bands at 90 k-points) on 16 vCPUs, summing to 69 s.", "Gaussian-process model of a hybrid's correction to the bands, 3 runs: 1 s each on 4 vCPUs (AMD EPYC), summing to 3 s.", "HSE06+SOC single point with band energies, 2 runs (10 atoms, 4×4×4 k-mesh, light settings): 55 s (bands at 20 k-points) and 97 s (bands at 16 k-points) on 16 vCPUs.", "BoltzTraP2, band interpolation and Boltzmann transport (10 atoms, 8 bands, 344 irreducible k-points): 7 s on 4 vCPUs (AMD EPYC).", "BoltzTraP2, band interpolation and search for valleys (10 atoms, 8 bands, 344 irreducible k-points): 4 s on 4 vCPUs (AMD EPYC).", "Together these used 60 vCPU-minutes."]}}